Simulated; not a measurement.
{"formula": "Rb2PmPuTe4", "space_group": "P2/m", "property": "relaxed structure and formation energy", "method": {"name": "r²SCAN+rVV10", "program": "our DFT code", "known_error": "On compounds of Pa to Cm in our tests, with or without rVV10, it missed over 50 measured formation enthalpies by 0.07 to 0.08 eV per atom and 147 volumes by 2.2% on average."}, "notes": ["A learned potential took the relaxation's first steps, and DFT finished it. No distortion of lower symmetry was looked for, except any that an order of spins or orbitals brings, so the crystal may be unstable against one.", "The values with spin–orbit coupling rest on a further run, with no atom moved and the spins started along c. All the others leave it out.", "The hull is built from a list of measured and predicted phases of these elements, in the same method. Most of those were relaxed by a learned potential and then loosely by DFT, which in a few left the potential's cell as it was.", "The density takes Pm's mass number as 145.", "The density takes Pu's mass number as 244.", "A label such as Rb1 counts that element's sites, in the structure's order.", "The formation energy is relative to bcc Rb, double hcp Pm, distorted δ-Pu (not its usual form, antiferromagnetic in r²SCAN+rVV10, unlike the real metal) and trigonal Te.", "Our list of phases has no other structure of this formula, so none was compared.", "Pm is calculated as trivalent, with its 4f electrons held in the core, so their moment and levels are left out. Its PAW file is pslibrary's, regenerated with an added f projector that was set by agreement with VASP.", "Holding 4f in the core leaves false steps in formation energy from one lanthanide to the next. The energy above the hull mostly cancels these steps. A frozen 4f shell overstates the lanthanides' contraction. In our r²SCAN tests against measured cells, insulators' volumes were typically 2% too large with Pr or Nd and 1 to 2% too small with Dy to Tm, against 0.5% too large with Y, La or Lu.", "A partly filled 5f shell has several states in r²SCAN, and a calculation can end in one that is up to 0.1 eV per atom above the lowest, with another gap and another ranking of the magnetic orders.", "The moments on plutonium are the spins alone, without the orbital moment, which opposes the spin and is usually as large or larger. The real moments on plutonium, and their order, may be quite different, or they may vanish. With five 5f electrons plutonium's real moment is about 1 μB at most, and with six it is zero, so a larger spin here doesn't mean a larger real moment.", "Its gap is called direct or indirect in the zone of the magnetic cell, which is twice as large as the crystal's primitive cell and folds its bands.", "The formation energy isn't corrected for spin–orbit coupling.", "With moments on an open 5f shell, the gap in r²SCAN+rVV10 was typically one to two thirds of HSE06's in our tests, both without spin–orbit coupling, which may narrow them.", "With spin–orbit coupling a gap in r²SCAN+rVV10 is usually too narrow, so it needn't be nearer the real one than the gap without.", "Its values with spin–orbit coupling are our DFT code's without it, plus the changes that VASP finds in r²SCAN, since our DFT code can't add it with our PAW files that hold 4f electrons in the core.", "r²SCAN+rVV10 can choose the wrong magnetic order, or give one to a crystal that really has none."], "structure": {"cell": {"a": 7.929, "b": 4.619, "c": 8.818, "beta": 107.64}, "sites": [["Rb", "1a", 0, 0, 0], ["Rb", "1e", 0.5, 0.5, 0], ["Pm", "1f", 0, 0.5, 0.5], ["Pu", "1g", 0.5, 0, 0.5], ["Te", "2m", 0.236, 0, 0.7061], ["Te", "2n", 0.2659, 0.5, 0.2954]], "relaxed_in": "r²SCAN+rVV10", "before_relaxation": {"source": "a calculated one from the Alexandria database", "space_group": "P2/m", "cell": {"a": 8.012, "b": 4.621, "c": 8.938, "beta": 107.42}, "sites": [["Rb", "1a", 0, 0, 0], ["Rb", "1e", 0.5, 0.5, 0], ["Pm", "1f", 0, 0.5, 0.5], ["Pu", "1g", 0.5, 0, 0.5], ["Te", "2m", 0.2353, 0, 0.7032], ["Te", "2n", 0.2688, 0.5, 0.3]]}}, "values": {"formation_energy_eV_per_atom": -1.564, "energy_above_hull_meV_per_atom": 0, "band_gap_eV": 0.76, "gap_is_direct": false, "least_direct_gap_eV": 0.89, "density_g_per_cm3": 5.77, "volume_Å3_per_atom": 38.47, "magnetic_order_without_4f_moments": "antiferromagnetic", "kind_of_order_is_decided_in_this_method": true, "net_moment_without_4f_moments_μB_per_formula_unit": 0.0, "band_gap_with_spin_orbit_eV": 0.65, "dimensions_of_bonding": 3, "is_polar": false, "nearest_neighbours_Å": {"Pm–Te": 3.16, "Pu–Te": 3.16, "Rb–Te": 3.63}, "neighbours": {"Rb1": "6 Te (2 at 3.63 and 4 at 3.64 Å) [RbTe₆ octahedron, angles 79 to 101°]", "Rb2": "6 Te at 3.63 Å [RbTe₆ octahedron, angles 78 to 102°]", "Pm": "6 Te (2 at 3.16 and 4 at 3.17 Å) [PmTe₆ octahedron, angles 87 to 93°]", "Pu": "6 Te at 3.16 Å [PuTe₆ octahedron, angles 86 to 94°]", "Te1": "1 Pu at 3.16 Å, 2 Pm at 3.17 Å and 3 Rb at 3.63 Å", "Te2": "1 Pm at 3.16 Å, 2 Pu at 3.16 Å and 3 Rb (1 at 3.63 and 2 at 3.64 Å)"}, "lowest_mixture_of_other_formulas": [{"formula": "RbPmTe2", "space_group": "R-3m", "share_of_atoms": 0.5, "formation_energy_eV_per_atom": -1.67, "structure_is_by_analogy": true}, {"formula": "RbPuTe2", "space_group": "R-3m", "share_of_atoms": 0.5, "formation_energy_eV_per_atom": -1.453, "structure_is_by_analogy": true}], "energy_above_that_mixture_meV_per_atom": -2}, "notes_on_the_results": {"notes": ["Through its 6 Te, Pm shares edges with 2 Pm and 4 Pu. Through its 6 Te, Pu shares edges with 4 Pm and 2 Pu. That count leaves out Rb.", "Promethium and plutonium have no stable isotopes, so this crystal is radioactive.", "In VASP's r²SCAN, the gap with spin–orbit coupling is 0.71 eV, against 0.83 eV without it. Its band edges weren't searched for again with spin–orbit coupling, so its gap with that may be too wide."]}, "run_times": {"relaxation_and_ground_state": ["The learned potential PET-OMat, first guess at the structure, which DFT may not use (8 atoms): 6 s on 4 vCPUs (Intel Xeon).", "Our DFT code, r²SCAN+rVV10 single point, 6 runs (8 atoms, spin-polarised): from 42 s (36 k-points, light settings) to 2.0 min (32 k-points) on 4 vCPUs (Intel Xeon), summing to 6.5 min.", "Our DFT code, r²SCAN+rVV10 single point, 8 runs (spin-polarised): from 19 s (16 atoms, 24 k-points, light settings) to 2.5 min (8 atoms, 128 k-points) on 16 vCPUs (Intel Xeon), summing to 6.1 min.", "Our DFT code, r²SCAN+rVV10 relaxation, 6 runs (spin-polarised): from 1.8 min (16 atoms, 36 k-points, 4 steps) to 3.5 min (16 atoms, 4×4×4 k-mesh, 2 steps) on 16 vCPUs (Intel Xeon), summing to 15 min.", "Our DFT code, r²SCAN+rVV10 single point with band energies, 3 runs (16 atoms, 4×4×4 k-mesh, spin-polarised): from 2.1 min (bands at 41 k-points) to 3.5 min (bands at 77 k-points) on 16 vCPUs (Intel Xeon), summing to 8.3 min."]}}